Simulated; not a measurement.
{"formula": "Cu2GeS3", "space_group": "Imm2", "property": "dilute substitutional solute", "of": {"solute": "P"}, "method": {"name": "r²SCAN supercell, relaxed in a fixed cell and corrected for its strain", "program": "dft", "known_error": "In pure non-magnetic metals, plain r²SCAN missed 22 measured heats of solution by 0.13 eV on average and up to 0.5, 32 changes of volume by 0.6 Å³ and up to 3.8, with transition metals' the worst, and 18 bindings with a vacancy by 0.07 eV and up to 0.2, and all three heats at saturation were 0.3 to 0.7 eV too high; no compound was checked."}, "notes": ["One atom of P took the place of one of S or Ge or Cu in a supercell of 54 atoms that repeats every 11.1 Å, and the atoms were relaxed in the fixed cell. Each of four unlike sites was calculated.", "An element's sites are numbered in the order in which the structure lists them.", "The remaining notes are on the crystal's structure and ground state.", "r²SCAN puts Cu's and Ag's filled d levels too high, so such a compound's gap is typically 0.6 to 1.1 eV too narrow, and can close."], "caution": "Some of these results are doubtful; see the notes after them.", "structure": {"cell": {"a": 3.748, "b": 11.105, "c": 5.277}, "sites": [["Cu", "4d", 0, 0.3334, 0], ["Ge", "2a", 0, 0, 0.0304], ["S", "2b", 0, 0.5, 0.2591], ["S", "4d", 0, 0.1678, 0.2562]], "relaxed_in": "r²SCAN", "starting_structure": "a calculated one from the Materials Project"}, "values": {"replaces": "S", "site": ["S", "2b", 0, 0.5, 0.2591], "heat_of_solution_from_its_element_eV": -0.24, "chemical_potential_of_the_replaced_atom_for_that_heat_from_its_element_eV": -0.6, "heat_of_solution_at_saturation_eV": -0.02, "change_of_volume_Å3_per_solute_atom": -0.9}, "ground_state": {"method": "r²SCAN", "program": "dft", "energy_above_hull_meV_per_atom": 11, "magnetic_order": "none"}, "notes_on_the_results": {"notes": ["Its heat of solution on S1 is −0.24 eV, counted from black P (space group Cmce; measured enthalpies usually start from red P or else from white P, which lies higher), so dissolving it gives off heat. That is for the growth of the host that favours the solute most, with a chemical potential, counted from the element at 0 K, of −0.60 eV for S, in equilibrium with elemental Ge and solid GeS₂ from the Materials Project. The heat would be 0.41 eV on S2, 1.23 eV on Ge and 2.66 eV on Cu, in the growth that favours each. At saturation the heat on S1 is −0.02 eV, with chemical potentials, counted from the elements at 0 K, of −0.22 eV for P and −0.60 eV for S, in equilibrium with elemental Ge, solid GeS₂ from the Materials Project, solid Cu₅Ge₂S₇ (structure by analogy) and solid CuGePS (structure by analogy). That heat depends on how stable solid Cu₅Ge₂S₇ and solid CuGePS really are, for which only a predicted structure was used. With little or no cost even then, it may dissolve far beyond the dilute limit, or form a compound that isn't listed.", "With the P on S1, relaxing moves the nearest atoms: 2 Cu by 0.01 Å inwards; 2 Ge by 0.11 Å inwards. The P ends 0.11 Å off the site, and as nearest neighbours has 2 Cu at 2.22 Å and 2 Ge at 2.32 Å. By the cell's stress and the host's bulk modulus, each atom of P would shrink the crystal by 0.9 Å³, or 5% of a mean atom's volume. This state has no moments, and no run started with one on the solute.", "On S2 the P would change the volume by +0.7 Å³, and has 3 Cu at 2.22 Å and 1 Ge at 2.23 Å. On Ge it would change the volume by −0.2 Å³, and has 4 S at 2.13 to 2.49 Å. On Cu it would change the volume by +13.3 Å³, ends 0.75 Å off the site, and has 2 S at 2.16 Å and 1 Cu at 2.27 Å.", "No site between the atoms was calculated. Each cell was relaxed again after the P had been pushed 0.3 Å off its place, so that no symmetry could hold it. That gained no more than 0.02 eV. A lower form may still have been missed. Zero-point motion and the entropy of vibrations are left out.", "Only the neutral solute was calculated. The host's bands only touch or overlap slightly, so the real crystal may have a gap, and a charged solute may then cost less."]}, "run_times": {"this_property": ["Choice of a supercell: 4 s on 16 vCPUs (AMD EPYC).", "r²SCAN single point (6 atoms, 1,296 k-points): 27 s on 4 vCPUs (AMD EPYC).", "r²SCAN single point, 2 runs (6 atoms, 1,296 k-points): 26 s each on 4 vCPUs (AMD EPYC).", "r²SCAN single point, 8 runs (54 atoms): from 36 s (16 k-points, spin-polarised) to 2.5 min (144 k-points) on 16 vCPUs (AMD EPYC), summing to 11 min.", "r²SCAN relaxation in a fixed cell, 12 runs (54 atoms, 16 k-points): from 26 s (4 steps) to 1.8 min (14 steps) on 16 vCPUs (AMD EPYC), summing to 10 min.", "Together these used 5.8 vCPU-hours.", "Its runs, timed or not, include those on the perfect crystal, but not any shared ones behind its elements' energies and its competing phases."]}}